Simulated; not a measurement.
{"title": "Ca dissolved in Pd₂Si", "series": ["Ca in silicides, on a metal's site", "Ca in silicides, on a non-metal's site", "Guests in Pd₂Si, on the Pd site", "Guests in Pd₂Si, on the Si site"], "method": "Plane-wave PAW DFT in our DFT code, in a neutral periodic cell of the ideal crystal, of fixed size, at 0 K, with no zero-point energy or spin–orbit coupling. The learned potential PET-OMat-S 1.0 proposed starting structures, and gives none of the values. r²SCAN relaxed them with quicker settings: a 2×2×2 k-mesh, a smearing of 0.2 eV, coarser grids, larger cores for a host's late metals, and plane waves that fade out around 390 eV. r²SCAN's energies are single points at those structures, on a 6×6×5 mesh (interpolated from a coarser one) with that cutoff at 390 eV and a search for lower electronic and magnetic states, and are extrapolated from a smearing of 0.1 eV to none. PBEsol, RPBE and optB86b-vdW gave single points on the coarse mesh, with spin only where r²SCAN has moments and with those structures stretched to each one's own lattice, and take r²SCAN's correction for the mesh.", "definitions": "A solution energy is that of putting one guest atom in the crystal, and is positive where that costs energy. The guest comes from face-centred cubic Ca. A removed host atom goes to a reservoir at either of two limits. Each is where the host meets that pure element (face-centred cubic Pd; diamond-cubic Si) or, if that comes first, where the other element's vacancies cost nothing. Each method has its own limits, which are named as in r²SCAN. These are outer bounds, which ignore antisites, the host's other compounds and any that the guest would form. A relaxation volume is by how much the defect would swell the crystal at a fixed shape (which the bulk modulus also assumes), from the cell's pressure. The strain energy is roughly what that swelling would take off the solution energy, and hasn't been taken off. A route's highest saddle includes the making of any vacancy, and so is its activation energy in equilibrium, along its easiest direction. Routes and sites that aren't listed aren't compared, and may be lower.", "known_errors": "These solution energies haven't been checked against measurements. In compounds, activation energies were on average 51% off the measured ones, and 9 of 10 were too high. That misses our mark for the values. In tests, a final mesh 1.6 times as dense moved 9 solution energies by 0.03 eV on average (0.9% of their size, and 0.06 eV at most). Cells of twice the size moved 15 solution energies by 0.05 eV on average (1.4% of their size, and 0.19 eV at most). VASP in our DFT code's place moved 9 solution energies by 0.01 eV on average (0.3% of their size, and 0.03 eV at most).", "doubts": ["Some of these results are doubtful; see the notes after them."], "host": {"name": "Pd₂Si", "structure": "Fe₂P type", "space_group": "P-62m (189)", "r²SCAN lattice constants, Å": [6.468, 6.468, 3.505], "r²SCAN bulk modulus, GPa": 194, "supercell": "108 sites, at least 11.2 Å from their images", "formation energy, eV per atom": {"r²SCAN": -0.69, "PBEsol": -0.76, "RPBE": -0.66, "optB86b-vdW": -0.67}, "r²SCAN mean Bader charges, e": {"Pd": -0.39, "Si": 0.78}, "r²SCAN chemical potentials, in eV from the pure elements'": {"Pd-rich": {"Pd": 0.0, "Si": -2.08}, "Si-rich": {"Pd": -1.04, "Si": 0.0}}}, "sites": {"on the Pd site": {"solution energy, eV": {"against pure Pd": {"r²SCAN": 0.03, "PBEsol": 0.1, "RPBE": 0.08, "optB86b-vdW": -0.11}, "Pd-rich": {"r²SCAN": 0.03, "PBEsol": 0.1, "RPBE": 0.08, "optB86b-vdW": -0.11}, "Si-rich": {"r²SCAN": -1.01, "PBEsol": -1.04, "RPBE": -0.92, "optB86b-vdW": -1.12}}, "agreement": "r²SCAN, PBEsol, RPBE and optB86b-vdW put its value against pure Pd from -0.11 to 0.10 eV, and differ on its sign.", "in r²SCAN": {"guest's nearest atoms' distances, Å": {"Pd": [2.81, 2.81, 2.98, 2.98, 2.99, 2.99, 3.12, 3.16, 3.3, 3.34, 3.48, 3.48], "Si": [2.9, 2.91, 2.91, 2.91, 2.91, 3.57]}, "guest's Bader charge, e": 1.34, "guest's Bader volume, Å³": 11.2, "guest's moment, μB": 0.0, "relaxation volume, Å³": 10.4, "those distances in the perfect crystal, Å": {"Si": [2.55, 2.65, 2.65, 2.65, 2.65], "Pd": [2.82, 2.82, 2.85, 2.85, 2.85, 2.85]}, "guest's distance from the site, Å": 0.2, "largest move of a host atom, Å": 0.35, "strain energy of the fixed cell, eV": 0.04, "atoms around the guest (x y z from it, Å)": "Pd 2.03 0.01 -1.93; Pd 2.04 0.01 1.93; Si -2.90 0.02 0.00; Si 0.51 -1.96 2.09; Si 0.51 -1.96 -2.09; Si 0.52 1.98 -2.07; Si 0.52 1.98 2.07; Pd -1.93 -1.47 1.74; Pd -1.93 -1.46 -1.74; Pd -1.92 1.49 1.74; Pd -1.92 1.50 -1.74; Pd 2.27 2.13 0.00; Pd 2.33 -2.13 0.00; Pd -0.60 -3.24 0.00; Pd -0.62 3.28 0.00; Pd -0.25 0.02 3.47; Pd -0.25 0.02 -3.47", "each Wyckoff site's energy over the lowest, with the quicker settings, eV": [["3f", 0.78], ["3g", 0.0]]}}, "on the Si site": {"solution energy, eV": {"against pure Si": {"r²SCAN": 0.77, "PBEsol": 1.35, "RPBE": 0.82, "optB86b-vdW": 0.83}, "Pd-rich": {"r²SCAN": -1.3, "PBEsol": -0.95, "RPBE": -1.16, "optB86b-vdW": -1.19}, "Si-rich": {"r²SCAN": 0.77, "PBEsol": 1.35, "RPBE": 0.82, "optB86b-vdW": 0.83}}, "agreement": "r²SCAN, PBEsol, RPBE and optB86b-vdW put its value against pure Si from 0.77 to 1.35 eV, a spread of 75% of r²SCAN's value.", "in r²SCAN": {"guest's nearest atoms' distances, Å": {"Pd": [2.66, 2.66, 2.66, 2.89, 2.89, 2.89, 2.9, 2.9, 2.9], "Si": [3.33, 3.34]}, "guest's Bader charge, e": 1.3, "guest's Bader volume, Å³": 11.4, "guest's moment, μB": 0.0, "relaxation volume, Å³": 15.3, "those distances in the perfect crystal, Å": {"Pd": [2.41, 2.41, 2.41, 2.65, 2.65, 2.65, 2.65, 2.65, 2.65]}, "guest's distance from the site, Å": 0.01, "largest move of a host atom, Å": 0.29, "strain energy of the fixed cell, eV": 0.09, "atoms around the guest (x y z from it, Å)": "Pd 1.67 -2.07 -0.01; Pd -2.63 -0.41 -0.01; Pd 0.95 2.48 -0.01; Pd -1.49 1.70 1.80; Pd -0.74 -2.14 1.79; Pd 2.22 0.44 1.80; Pd -1.48 1.70 -1.82; Pd 2.21 0.44 -1.82; Pd -0.74 -2.13 -1.81; Si 0.00 0.00 3.33; Si 0.00 0.00 -3.34", "each Wyckoff site's energy over the lowest, with the quicker settings, eV": [["2c", 0.0], ["1b", 1.33]]}}}, "compared": {"Pd-rich": {"lowest of these sites": {"r²SCAN": "Si site", "PBEsol": "Si site", "RPBE": "Si site", "optB86b-vdW": "Si site"}, "each route's highest saddle over the guest on its lowest site, eV": {"by Pd vacancies": {"r²SCAN": 3.69, "PBEsol": 3.88, "RPBE": 3.39, "optB86b-vdW": 3.66}}}, "Si-rich": {"lowest of these sites": {"r²SCAN": "Pd site", "PBEsol": "Pd site", "RPBE": "Pd site", "optB86b-vdW": "Pd site"}, "each route's highest saddle over the guest on its lowest site, eV": {"by Pd vacancies": {"r²SCAN": 1.31, "PBEsol": 1.68, "RPBE": 1.16, "optB86b-vdW": 1.57}}}}, "notes_on_the_results": {"doubts": ["The route by Pd vacancies has doubts, which its own record lists."]}, "run_times": ["r²SCAN relaxation of the perfect supercell, in our DFT code (108 atoms): 83 s on 16 vCPUs (AMD EPYC).", "r²SCAN single points at the full cutoff, on the fine mesh with a search for lower electronic states, and on the coarse mesh, in our DFT code, 3 runs (108 atoms): 28 to 36 s each on one H100.", "single points in PBEsol, RPBE, optB86b-vdW, in our DFT code, 3 runs (108 atoms): 11 to 15 s each on one H100.", "relaxations of a reference crystal or molecule in each functional, in our DFT code, 8 runs (1 to 9 atoms): 5 to 43 s each on 8 vCPUs (AMD EPYC, Intel Xeon, Intel Xeon 6975P-C).", "a search for single sites' forms with the learned potential PET-OMat-S 1.0, which only proposes structures, 2 runs (108 atoms): 116 to 184 s each on 4 vCPUs (AMD EPYC).", "r²SCAN relaxations of one site, in our DFT code, 2 runs (108 atoms): 475 to 497 s each on 8 vCPUs (AMD EPYC 9755)."]}